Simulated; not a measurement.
{"formula": "LaV2Al20", "space_group": "Fd-3m", "property": "sound speeds, the Debye temperature, and rough estimates of the thermal conductivity", "method": {"name": "Christoffel's equation for sound, starting from the crystal as relaxed in PBEsol", "program": "dft", "run_in": "PBEsol", "by_quantity": ["Debye temperature, longitudinal speed of sound, transverse speed of sound: PBEsol, from the elastic constants"], "in_general": "The elastic constants, from strained cells in the ground state's own method, give the speeds and the Debye temperature. Cahill's model gives the conductivity of a glass, and Slack's formula a rough one for the crystal, with no scattering calculated and the anharmonicity guessed from Poisson's ratio. In our test on 51 measured crystals, with r²SCAN's elastic constants, Slack's was typically off by a factor of 2.6, either way. The ground state's own program gives the stresses. Our own scripts fit the elastic constants to them, and apply the published formulas."}, "structure": {"origin_choice": 2, "cell": {"a": 14.486}, "sites": [["La", "8a", 0.125, 0.125, 0.125], ["V", "16d", 0.5, 0.5, 0.5], ["Al", "16c", 0, 0, 0], ["Al", "48f", 0.4872, 0.125, 0.125], ["Al", "96g", 0.0586, 0.0586, 0.3264]], "relaxed_in": "PBEsol", "starting_structure": "a measured one from the Crystallography Open Database"}, "values": {"longitudinal_sound_speed_of_a_polycrystal_in_km/s": 7.24, "shear_sound_speed_of_a_polycrystal_in_km/s": 4.31, "Debye_mean_of_the_sound_speeds_in_km/s": 4.76, "highest_sound_speed_in_any_direction_in_km/s": 7.37, "lowest_sound_speed_in_any_direction_in_km/s": 4.08, "acoustic_impedance_of_a_polycrystal_in_MRayl": 24.7, "Debye_temperature_from_the_elastic_constants_in_K": 557, "least_lattice_thermal_conductivity_at_300_K_by_Cahill's_model_in_W/(m_K)": 1.12, "lattice_thermal_conductivity_at_300_K_by_Slack's_formula_in_W/(m_K)": null}, "notes_on_the_results": {"notes": ["Sound, from the elastic constants by the DFT code's PBEsol: in a polycrystal 7.24 km/s lengthwise and 4.31 in shear, from a bulk modulus of 94.6 GPa, a shear modulus of 63.2 GPa and a density of 3.41 g/cm³. Its acoustic impedance is 24.7 MRayl.", "The three waves' speeds in km/s are 7.07, 4.46 and 4.46 along a. Over all directions they range from 4.08 to 7.37.", "Debye temperature: 557 K, from a mean speed of 4.76 km/s, which is over the single crystal's directions and weights the slowest waves most.", "Cahill's model gives 1.12 W/(m K) at 300 K for the conductivity that its lattice would have as a glass, which is roughly the least that it could have.", "In PBEsol it is a metal, whose electrons carry and scatter heat, so Slack's estimate is left out."]}, "run_times": {"this_calculation": ["PBEsol relaxation in a fixed cell for the elastic constants, 2 runs (46 atoms, 7×7×7 k-mesh): 79 s (5 steps) and 1.7 min (4 steps) on 16 vCPUs (AMD EPYC)."]}}